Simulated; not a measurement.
{"formula": "Zr5Zn4Ga", "space_group": "P4/mmm", "property": "plasma frequency and Fermi velocity", "method": {"name": "r²SCAN", "program": "The DFT code and BoltzTraP2 26.3.1", "known_error": "In our tests on 28 metals, its plasma frequencies missed the measured ones by 13% in the median and were mostly too high, most of all in the magnets Fe and FeSn, at 1.7 and 2.6 times the measured."}, "notes": ["BoltzTraP2 interpolated the bands from 304 irreducible k-points. The sums over the Fermi surface are at 300 K, without spin–orbit coupling. The plasma frequency is Drude's, unscreened. All electrons are taken to have one mean free path λ, which isn't calculated. Correlations that make electrons heavier are left out."], "structure": {"cell": {"a": 3.293, "c": 17.006}, "sites": [["Zr", "1a", 0, 0, 0], ["Zr", "2g", 0, 0, 0.1975], ["Zr", "2g", 0, 0, 0.3967], ["Zn", "2h", 0.5, 0.5, 0.0985], ["Zn", "2h", 0.5, 0.5, 0.2943], ["Ga", "1d", 0.5, 0.5, 0.5]], "relaxed_in": "r²SCAN", "starting_structure": "a calculated one from the Alexandria database"}, "values": {"plasma_frequency_eV": 2.89, "rms_fermi_velocity_1e5_m_per_s": 3.47, "resistivity_times_mean_free_path_1e-16_ohm_m2": 21.9, "lowest_plasma_frequency_eV": 2.23, "highest_plasma_frequency_eV": 3.16, "resistivity_times_mean_free_path_along_best_axis_1e-16_ohm_m2": 18.6, "resistivity_times_mean_free_path_along_worst_axis_1e-16_ohm_m2": 33.7}, "ground_state": {"method": "r²SCAN", "program": "dft", "energy_above_hull_meV_per_atom": 52, "magnetic_order": "none"}, "notes_on_the_results": {"notes": ["The plasma frequency is 3.16 eV in the ab plane and 2.23 along c, with a root mean square of 2.89. On their own k-mesh, these sums have 0.49 states per eV and atom at the Fermi level.", "The resistivity times λ is 18.6 × 10⁻¹⁶ Ω m² in the ab plane and 33.7 along c, with a harmonic mean of 21.9."]}, "run_times": {"this_property": ["r²SCAN single point with band energies (10 atoms, 288 k-points, bands at 56 k-points): 18 s on 4 vCPUs (AMD EPYC).", "r²SCAN single point with band energies, 4 runs (10 atoms, 288 k-points): from 9 s (bands at 128 k-points) to 17 s (bands at 320 k-points) on 16 vCPUs (AMD EPYC), summing to 54 s.", "BoltzTraP2, band interpolation and Boltzmann transport, 3 runs (10 atoms, 7 bands): from 4 s (56 irreducible k-points) to 4 s (304 irreducible k-points) on 4 vCPUs (AMD EPYC), summing to 12 s.", "Together these used 16 vCPU-minutes."]}}